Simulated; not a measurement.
{"formula": "YZnAl", "space_group": "Ima2", "property": "plasma frequency and Fermi velocity", "method": {"name": "r²SCAN", "program": "The DFT code and BoltzTraP2 26.3.1", "known_error": "In our tests on 28 metals, its plasma frequencies missed the measured ones by 13% in the median and were mostly too high, most of all in the magnets Fe and FeSn, at 1.7 and 2.6 times the measured."}, "notes": ["BoltzTraP2 interpolated the bands from 317 irreducible k-points. The sums over the Fermi surface are at 300 K, without spin–orbit coupling. The plasma frequency is Drude's, unscreened. All electrons are taken to have one mean free path λ, which isn't calculated. Correlations that make electrons heavier are left out.", "These are the figures of the magnetic order that is given, and can change much with that order."], "caution": "The crystal's structure or ground state is in some doubt; see the notes after the results.", "values": {"plasma_frequency_eV": 3.47, "rms_fermi_velocity_1e5_m_per_s": 4.63, "resistivity_times_mean_free_path_1e-16_ohm_m2": 19.9, "lowest_plasma_frequency_eV": 3.17, "highest_plasma_frequency_eV": 3.84, "resistivity_times_mean_free_path_along_best_axis_1e-16_ohm_m2": 16.9, "resistivity_times_mean_free_path_along_worst_axis_1e-16_ohm_m2": 22.8, "spin_polarisation_of_current_percent": 22}, "structure": {"cell": {"a": 4.481, "b": 7.633, "c": 7.183}, "sites": [["Y", "4b", 0.25, 0.219, 0], ["Zn", "4b", 0.25, 0.581, 0.2003], ["Al", "4b", 0.25, 0.5904, 0.7879]], "relaxed_in": "r²SCAN", "starting_structure": "a calculated one from the Alexandria database"}, "ground_state": {"method": "r²SCAN", "program": "dft", "energy_above_hull_meV_per_atom": 14, "magnetic_order": "ferromagnetic"}, "notes_on_the_results": {"notes": ["The plasma frequency is 3.84 eV along b, 3.37 along a and 3.17 along c, with a root mean square of 3.47.", "The resistivity times λ is 16.9 × 10⁻¹⁶ Ω m² along b, 20.9 along a and 22.8 along c, with a harmonic mean of 19.9.", "The mean plasma frequency is 2.71 eV for the majority spin and 2.17 eV for the minority spin, which add in squares. In these sums the two spins have 0.27 and 0.17 states per eV and atom, with root-mean-square velocities of 4.62 and 4.63 × 10⁵ m/s. With one relaxation time, the current's spin polarisation is 22%, in favour of the majority spin.", "The remaining notes are on the crystal's structure and ground state.", "The crystal lies 14 meV per atom above another structure of this formula, one built by analogy with a form of HoRhAl, in space group Pnma.", "DFT often gives a metal weak moments that the real one lacks, so this one's may not be real."]}, "run_times": {"this_property": ["r²SCAN single point with band energies, 3 runs (6 atoms, 768 k-points, spin-polarised): from 10 s (bands at 106 k-points) to 53 s (bands at 320 k-points) on 16 vCPUs, summing to 74 s.", "BoltzTraP2, band interpolation and Boltzmann transport, 2 runs (6 atoms, 10 bands): 7 s (106 irreducible k-points) and 8 s (317 irreducible k-points) on 4 vCPUs (AMD EPYC).", "Together these used 21 vCPU-minutes."]}}